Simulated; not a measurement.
{"formula": "La2Rh3InGe4", "space_group": "P-4m2", "property": "Bader charges", "method": {"name": "r²SCAN, with Bader's analysis of the density", "program": "our DFT code", "known_error": "In our tests on over 100 crystals, our DFT code's and VASP's mean charges of an element differed by 0.01 e in the median, and by about 0.3 e at most, in perchlorates, where our DFT code's match a calculation with all the electrons."}, "notes": ["Sites are numbered by element in the order of the structure's list, and are given only where an element's atoms differ by 0.05 e or more.", "A Bader charge is not an oxidation state: in a salt it's usually smaller, and in an alloy it also counts how the atoms share the space.", "Our own script averages the atoms' charges, and gives any maximum of the density on a bond between two like atoms of a non-metal or metalloid to those atoms.", "Electrons between the atoms, as in an electride, count as an atom's unless the density has a maximum there."], "structure": {"cell": {"a": 4.329, "c": 10.502}, "sites": [["La", "2g", 0, 0.5, 0.2639], ["Rh", "1a", 0, 0, 0], ["Rh", "2g", 0, 0.5, 0.6153], ["In", "1b", 0.5, 0.5, 0], ["Ge", "1c", 0.5, 0.5, 0.5], ["Ge", "1d", 0, 0, 0.5], ["Ge", "2g", 0, 0.5, 0.847]], "relaxed_in": "r²SCAN", "starting_structure": "a calculated one from the Alexandria database"}, "values": {"mean_charges_e": {"La": 1.57, "Rh": -0.88, "In": 0.3, "Ge": -0.2}, "charges_of_unlike_sites_e": {"Rh1": -0.74, "Rh2": -0.94, "Ge1": 0.04, "Ge2": 0.03, "Ge3": -0.44}, "mean_basin_volumes_Å3": {"La": 21.5, "Rh": 20.7, "In": 19.5, "Ge": 18.0}}, "ground_state": {"method": "r²SCAN", "program": "our DFT code", "energy_above_hull_meV_per_atom": 62, "magnetic_order": "none"}, "run_times": {"this_property": ["Our DFT code, r²SCAN single point with Bader charges (10 atoms, 432 k-points): 24 s on 4 vCPUs (AMD EPYC)."]}}